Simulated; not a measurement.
{"series": "Guests making the same hops into vacancies of amorphous TaB₂, in which only the guest changes", "guest": "In", "host": "amorphous TaB₂", "what": "One In atom on a site of Ta, hopping into a vacancy of that site's element beside it. A real glass needn't diffuse by vacancies, which can close up, above all when it's warm.", "method": "Plane-wave PAW DFT in our DFT code, in neutral cells at the host's own lattice, with a Gaussian smearing of 0.1 eV and no vibrational terms. r²SCAN relaxed the atoms to about 0.025 eV/Å, and ran climbing-image elastic bands to 0.06, at the one k-point (¼, ¼, ¼) and without the program's default test that a top has only one unstable direction. Its energies are single points with a search for lower electronic states, on a shifted 2×2×2 mesh, with a smooth cutoff centred on 510 eV, and are extrapolated to no smearing. PBEsol and RPBE have the same structures, scaled to the host's volume in that functional, with no relaxation or search of their own, so a very low barrier can come out negative. They start from r²SCAN's state, or for a foreign guest from V to Ni afresh, with a moment on it.", "search": "The learned potential PET-MAD-S 1.6 tried 24 random vacancies, each with up to three of its nearest like atoms. 24 stayed open at both ends of a hop with a barrier, and each took its easiest such hop. r²SCAN ran 12 of them for the host's own atom, and these are among those that it confirmed. So they aren't a fair sample of all its sites, and probably favour that atom over a guest. A guest starts from that atom's band. The potential also relaxed three bowed paths for it, and r²SCAN ran the lowest that went another way, if that was about as low. Other neighbours' hops, and the vacancy's way back round the guest, weren't tried.", "definitions": "The substitution energy is that of exchanging a host atom for the guest, with both elements as reservoirs. It and the binding count from any lower state to which the host relaxed once its atom was put back (host_settled_by_eV). A vacancy's formation energy is against its own element too. The binding is positive where the guest makes the vacancy cheaper to form. The barrier is the path's top over its start. The activation over the host's own atom is the guest's barrier, less that atom's on the same hop and less the binding. An element's reference is its crystal, relaxed in each functional: body-centred tetragonal In; body-centred cubic Ta. A rate is (kT/h) exp(−barrier/kT), with that prefactor assumed, for a guest that is already at the start. It ignores the hop back, and so is no rate of diffusion. Neighbours lie within 0.45 Å of the sum of the two covalent radii. Charges and volumes are Bader's, and are null where the program warned of unstable basins at or beside the guest, and for Be, whose charges proved erratic. Moments are Hirshfeld's, and in a host that is otherwise no magnet a small one on the cell alone may be an artefact. atoms_near lists those within 3.6 Å of the guest, by their x, y and z from it in Å. band is at the one k-point, and gives each image's distance of the guest from its start in Å, and its energy in eV. Of the other bands, an unfinished one was usually stopped as too high, so its top is no saddle, and one to no well ends under 0.05 eV below its top. band's_warnings are the program's own codes. estimated_change_at_a_relaxed_volume_eV comes from the pressures and the bulk modulus, and isn't included in any value.", "lab_check": "This sort of host hasn't been checked. In metallic glasses, changes between guests in the main method's mean activation over the host's own atom missed those in measured activation energies of diffusion by 105% of their size.", "known_errors": "Sites differ, and one guest's barriers in one host scatter by a median 60% of their mean. A missed path leaves a barrier too high. Twice as many bowed paths from another seed moved 48 barriers by a mean of 0.000 eV (0.0% of their mean size). Going from the one k-point to the mesh moved 1309 barriers of voids and vacancies by a mean of 0.05 eV (5% of their mean size), and a 3×3×3 mesh then moved 16 voids' barriers by a mean of 0.02 eV (1% of their mean size). VASP's r²SCAN, on the same structures, differed from 23 barriers by a mean of 0.005 eV (0.5% of their mean size). The test of a top's order left 13 voids' barriers unchanged, 12 of them in metallic glasses. Three more, in trial cells of nitrides, gave no comparison, as the repeat found a lower start. No larger cell was tried.", "the_host": {"cells": "3 periodic cells with no surface, chosen from four or five for a low energy and no strong Bragg peak, though so small a cell can be partly ordered or demixed. Learned potentials quenched them from the melt (NEP89, under 1 GPa, at about 40 K/ps). The learned PET-MAD-S 1.6 annealed each briefly and kept whichever of 520 or more local disturbances, swaps of unlike atoms among them, lowered it, and r²SCAN relaxed it to about zero stress. Such a glass can still settle further, and a deposited film can be more porous, less pure or crystalline.", "atoms_in_a_cell": {"B": 80, "Ta": 40}, "in_r²SCAN_without_spin": {"density_g_cm3": 11.28, "one_cell's_rough_bulk_modulus_GPa": 250, "states_at_the_Fermi_level_per_eV_and_atom": 0.24, "mean_Bader_charges_e": {"B": -0.72, "Ta": 1.44}}}, "over_the_hops": {"on_Ta_sites": {"substitution_energy_eV": {"count": 4, "mean": {"r²SCAN": 3.99, "PBEsol": 3.99, "RPBE": 4.02}, "r²SCAN's_range": [3.75, 4.38], "r²SCAN's_standard_error": 0.14, "methods'_agreement_beyond_0.05_eV": {"on_each_member's_sign": {"agree": 4, "disagree": 0}, "on_each_pair's_order": {"agree": 6, "disagree": 0}}}, "binding_to_the_vacancy_eV": {"count": 3, "mean": {"r²SCAN": 0.51, "PBEsol": 0.48, "RPBE": 0.48}, "r²SCAN's_range": [0.38, 0.62], "r²SCAN's_standard_error": 0.07, "methods'_agreement_beyond_0.05_eV": {"on_each_member's_sign": {"agree": 3, "disagree": 0}, "on_each_pair's_order": {"agree": 3, "disagree": 0}}}, "barrier_eV": {"count": 2, "mean": {"r²SCAN": 0.67, "PBEsol": 0.69, "RPBE": 0.66}, "r²SCAN's_range": [0.1, 1.24], "r²SCAN's_standard_error": 0.57, "methods'_agreement_beyond_0.05_eV": {"on_each_member's_sign": {"agree": 2, "disagree": 0}, "on_each_pair's_order": {"agree": 1, "disagree": 0}}}, "activation_over_the_host's_own_atom_eV": {"count": 2, "mean": {"r²SCAN": -1.93, "PBEsol": -2.03, "RPBE": -1.85}, "r²SCAN's_range": [-2.17, -1.68], "r²SCAN's_standard_error": 0.25, "methods'_agreement_beyond_0.05_eV": {"on_each_member's_sign": {"agree": 2, "disagree": 0}, "on_each_pair's_order": {"agree": 1, "disagree": 0}}}}}, "hops": [{"hop": 1, "cell": 1, "between_sites_of": "Ta", "doubts": ["Some of these results are doubtful; see the notes after them."], "barrier_eV": {"r²SCAN": 0.1, "PBEsol": 0.19, "RPBE": 0.12}, "end_over_start_eV": {"r²SCAN": 0.09, "PBEsol": 0.13, "RPBE": 0.08}, "substitution_energy_eV": {"r²SCAN": 3.75, "PBEsol": 3.77, "RPBE": 3.75}, "binding_to_the_vacancy_eV": {"r²SCAN": 0.38, "PBEsol": 0.28, "RPBE": 0.33}, "activation_over_the_host's_own_atom_eV": {"r²SCAN": -2.17, "PBEsol": -2.25, "RPBE": -2.07}, "barrier_of_the_host's_own_atom_eV": {"r²SCAN": 1.9, "PBEsol": 2.16, "RPBE": 1.85}, "vacancy's_formation_energy_with_no_guest_eV": {"r²SCAN": 2.58, "PBEsol": 2.84, "RPBE": 2.42}, "log10_of_the_hop's_rate_per_s": {"100 °C": {"r²SCAN": 11.5, "PBEsol": 10.4, "RPBE": 11.3, "spread": 1.1}, "400 °C": {"r²SCAN": 12.4, "PBEsol": 11.7, "RPBE": 12.3, "spread": 0.7}}, "in_r²SCAN": {"with_no_vacancy": {"distance_from_the_site_Å": 0.2, "neighbours": {"B": {"count": 5, "shortest_Å": 2.43, "mean_Å": 2.59}, "Ta": {"count": 7, "shortest_Å": 2.84, "mean_Å": 3.03}}, "charge_e": 0.78, "volume_Å³": 14.3, "moment_μB": 0.0}, "at_the_start": {"neighbours": {"B": {"count": 6, "shortest_Å": 2.36, "mean_Å": 2.52}, "Ta": {"count": 4, "shortest_Å": 2.83, "mean_Å": 2.95}}, "charge_e": 0.78, "volume_Å³": 15.6, "moment_μB": 0.0, "atoms_near": "B -0.83 -2.16 0.48; B 0.13 -1.57 1.79; B -1.31 2.08 0.39; B 0.42 2.41 0.79; B 1.88 1.86 0.04; B -2.14 -1.44 -0.64; B 1.84 -1.38 1.46; Ta 0.04 2.34 -1.58; B 2.47 -1.53 -0.11; Ta -2.24 0.58 -1.80; Ta 1.01 0.49 2.79; Ta -0.40 -2.06 -2.20; B 1.81 -1.98 -1.64; B 0.80 0.58 -2.99; B -2.91 1.34 0.44; B -2.54 -2.21 0.81; B 1.64 -0.88 -2.93; Ta 3.47 0.32 0.83"}, "at_the_top": {"neighbours": {"B": {"count": 6, "shortest_Å": 2.25, "mean_Å": 2.42}, "Ta": {"count": 4, "shortest_Å": 2.82, "mean_Å": 3.12}}, "charge_e": 0.77, "volume_Å³": 16.7, "moment_μB": 0.0, "atoms_near": "B -0.48 2.16 -0.41; B 0.96 -1.82 1.06; B -0.03 -2.34 -0.27; B -2.13 1.19 -0.31; B -1.30 -1.64 -1.39; B 1.26 2.30 0.00; Ta 1.85 0.21 2.12; Ta -1.46 0.39 -2.56; B -1.74 -2.43 0.07; B 0.23 -1.53 2.64; B 2.63 -1.54 0.69; B 2.70 1.68 -0.66; Ta 0.92 2.11 -2.32; B -1.78 2.47 -1.41; B -0.04 1.76 2.92; Ta -1.75 2.52 1.53; B -2.44 -2.06 1.59"}, "moving_most_across_the_top": "the guest", "at_the_end": {"neighbours": {"B": {"count": 5, "shortest_Å": 2.33, "mean_Å": 2.45}, "Ta": {"count": 4, "shortest_Å": 2.77, "mean_Å": 3.11}}, "charge_e": 0.93, "volume_Å³": 14.9, "moment_μB": 0.0}, "jump_Å": 2.17, "neighbours_left_behind": 6, "other_atoms_that_moved_over_1_Å": [], "band": [[0.0, 0.0], [0.3, 0.04], [0.8, 0.09], [1.1, 0.1], [1.2, 0.1], [1.5, 0.09], [1.9, 0.06], [2.2, 0.04]], "moved_with_spin": false, "rise_in_the_cell's_pressure_from_start_to_top_GPa": 0.56, "estimated_change_at_a_relaxed_volume_eV": {"barrier": -0.01}}, "notes_on_the_results": {"doubts": ["The end lies under 0.05 eV below the top, on the band or in the single points, so the guest may fall straight back."]}}, {"hop": 2, "cell": 1, "between_sites_of": "Ta", "barrier_eV": {"r²SCAN": 1.24, "PBEsol": 1.19, "RPBE": 1.2}, "end_over_start_eV": {"r²SCAN": 0.49, "PBEsol": 0.38, "RPBE": 0.44}, "substitution_energy_eV": {"r²SCAN": 3.97, "PBEsol": 4.02, "RPBE": 4.02}, "binding_to_the_vacancy_eV": {"r²SCAN": 0.53, "PBEsol": 0.52, "RPBE": 0.5}, "activation_over_the_host's_own_atom_eV": {"r²SCAN": -1.68, "PBEsol": -1.82, "RPBE": -1.62}, "barrier_of_the_host's_own_atom_eV": {"r²SCAN": 2.4, "PBEsol": 2.49, "RPBE": 2.32}, "vacancy's_formation_energy_with_no_guest_eV": {"r²SCAN": 2.21, "PBEsol": 2.64, "RPBE": 2.1}, "log10_of_the_hop's_rate_per_s": {"100 °C": {"r²SCAN": -3.9, "PBEsol": -3.2, "RPBE": -3.3, "spread": 0.7}, "400 °C": {"r²SCAN": 3.9, "PBEsol": 4.2, "RPBE": 4.2, "spread": 0.3}}, "in_r²SCAN": {"with_no_vacancy": {"distance_from_the_site_Å": 0.4, "neighbours": {"B": {"count": 9, "shortest_Å": 2.3, "mean_Å": 2.49}, "Ta": {"count": 6, "shortest_Å": 2.95, "mean_Å": 3.1}}, "charge_e": 1.02, "volume_Å³": 12.9, "moment_μB": 0.0}, "at_the_start": {"neighbours": {"B": {"count": 9, "shortest_Å": 2.31, "mean_Å": 2.48}, "Ta": {"count": 5, "shortest_Å": 2.92, "mean_Å": 3.17}}, "charge_e": 1.08, "volume_Å³": 13.3, "moment_μB": 0.0, "atoms_near": "B -2.27 0.39 0.15; B 1.36 1.91 0.50; B 0.12 -2.16 -1.09; B 1.22 1.04 1.86; B 0.53 2.26 -0.89; B 1.73 -1.40 -1.09; B 0.57 -0.37 2.43; B -1.99 -0.78 1.40; B -0.58 -1.67 2.02; B 1.17 1.35 -2.18; Ta -1.46 1.71 -1.86; B 2.39 0.11 -1.80; B -1.18 -0.31 2.82; Ta 1.47 -2.39 1.33; Ta -2.05 -1.53 -1.81; B 2.77 1.08 1.02; Ta 0.45 -0.70 -3.06; B -2.58 2.02 0.32; Ta -1.62 -3.07 0.54"}, "at_the_top": {"neighbours": {"B": {"count": 7, "shortest_Å": 2.1, "mean_Å": 2.35}, "Ta": {"count": 3, "shortest_Å": 2.82, "mean_Å": 3.13}}, "charge_e": 1.06, "volume_Å³": 14.3, "moment_μB": 0.0, "atoms_near": "B -1.90 -0.68 -0.56; B 1.79 0.13 1.28; B 1.96 1.06 -0.12; B 1.02 1.41 -1.47; B -1.58 -1.73 0.81; B 1.07 -1.30 1.83; B -0.74 -1.23 2.23; B -2.51 0.92 -0.45; Ta -0.97 0.82 -2.51; B -0.11 -2.55 1.39; B 1.52 2.69 -0.53; Ta 0.31 0.61 3.12; B 1.61 0.46 -2.75; B -1.22 2.10 2.22; B 3.29 0.21 0.42; Ta -2.62 0.14 2.14; B 0.54 -2.97 -1.55; B -2.14 2.39 -1.37; B 2.12 -2.26 -1.62"}, "moving_most_across_the_top": "the guest", "at_the_end": {"neighbours": {"B": {"count": 6, "shortest_Å": 2.29, "mean_Å": 2.39}, "Ta": {"count": 5, "shortest_Å": 2.9, "mean_Å": 3.11}}, "charge_e": 1.05, "volume_Å³": 13.5, "moment_μB": 0.0}, "jump_Å": 2.23, "neighbours_left_behind": 9, "other_atoms_that_moved_over_1_Å": [], "band": [[0.0, 0.0], [0.1, 0.11], [0.5, 0.54], [0.7, 0.94], [1.2, 1.19], [1.6, 0.99], [1.9, 0.63], [2.2, 0.52]], "moved_with_spin": false, "rise_in_the_cell's_pressure_from_start_to_top_GPa": 0.35, "estimated_change_at_a_relaxed_volume_eV": {"barrier": 0.0}}}, {"hop": 3, "cell": 2, "between_sites_of": "Ta", "no_barrier": "From both sites the guest relaxed to within 1 Å of one place, so it makes no hop between them.", "substitution_energy_eV": {"r²SCAN": 3.86, "PBEsol": 3.88, "RPBE": 3.92}, "binding_to_the_vacancy_eV": {"r²SCAN": 0.62, "PBEsol": 0.65, "RPBE": 0.61}, "barrier_of_the_host's_own_atom_eV": {"r²SCAN": 2.2, "PBEsol": 2.27, "RPBE": 2.14}, "vacancy's_formation_energy_with_no_guest_eV": {"r²SCAN": 2.17, "PBEsol": 2.62, "RPBE": 2.06}, "in_r²SCAN": {"with_no_vacancy": {"distance_from_the_site_Å": 0.3, "neighbours": {"B": {"count": 8, "shortest_Å": 2.19, "mean_Å": 2.48}, "Ta": {"count": 6, "shortest_Å": 2.87, "mean_Å": 3.07}}, "charge_e": 0.91, "volume_Å³": 13.3, "moment_μB": 0.0}, "at_the_start": {"neighbours": {"B": {"count": 7, "shortest_Å": 2.2, "mean_Å": 2.45}, "Ta": {"count": 3, "shortest_Å": 2.72, "mean_Å": 2.9}}, "charge_e": 0.88, "volume_Å³": 14.8, "moment_μB": 0.0, "atoms_near": "B -0.44 -1.55 1.50; B 1.89 0.70 -1.15; B -1.86 0.28 -1.45; B -0.62 1.54 1.88; B -1.26 -0.14 2.18; B 2.33 0.86 0.75; B 1.12 1.86 1.44; Ta 0.27 -0.17 -2.70; B 0.88 2.06 -1.77; B -1.71 -1.40 -1.92; Ta 1.26 -0.11 2.69; Ta -2.53 -1.51 0.53; B -0.33 -2.52 -1.82; B 2.97 -0.63 1.18; B 2.38 -0.68 -2.19; B 0.78 -2.49 2.16; B -1.74 2.73 1.23; B -3.15 1.29 -1.15; B 2.34 -2.08 1.77"}}}, {"hop": 4, "cell": 3, "between_sites_of": "Ta", "no_barrier": "From both sites the guest relaxed to within 1 Å of one place, so it makes no hop between them.", "no_binding": "The guest's places with and without the vacancy are 2.8 Å apart, so the difference between two sites would count as binding.", "doubts": ["At the start, the guest lies over 1 Å from its place in the hop of the host's own atom."], "substitution_energy_eV": {"r²SCAN": 4.38, "PBEsol": 4.3, "RPBE": 4.39}, "barrier_of_the_host's_own_atom_eV": {"r²SCAN": 1.09, "PBEsol": 0.97, "RPBE": 1.02}, "vacancy's_formation_energy_with_no_guest_eV": {"r²SCAN": 2.67, "PBEsol": 2.96, "RPBE": 2.54}, "in_r²SCAN": {"with_no_vacancy": {"distance_from_the_site_Å": 0.5, "neighbours": {"B": {"count": 7, "shortest_Å": 2.28, "mean_Å": 2.4}, "Ta": {"count": 5, "shortest_Å": 2.89, "mean_Å": 3.02}}, "charge_e": 0.76, "volume_Å³": 13.6, "moment_μB": 0.0}, "at_the_start": {"neighbours": {"B": {"count": 8, "shortest_Å": 2.31, "mean_Å": 2.47}, "Ta": {"count": 7, "shortest_Å": 3.07, "mean_Å": 3.21}}, "charge_e": 0.99, "volume_Å³": 14.2, "moment_μB": 0.0, "atoms_near": "B -1.96 -0.31 -1.19; B 0.74 -0.12 2.23; B -0.76 0.11 -2.28; B 0.87 1.53 1.67; B 2.24 0.44 -1.05; B -0.77 -1.20 2.10; B 2.12 -1.44 -0.12; B -0.64 2.24 1.19; Ta 1.32 -1.45 -2.36; Ta -2.07 1.94 -1.25; Ta 2.88 0.38 1.16; Ta -3.03 0.11 0.90; Ta 1.24 2.90 -0.19; B 1.13 -2.94 -0.53; Ta 0.77 1.82 -2.65; B -2.80 -1.66 -0.81; B -2.29 -1.84 1.89; Ta 1.51 -2.43 2.08"}}}], "run_times": ["r²SCAN relaxations and elastic bands in our DFT code, for a hop into a vacancy, 4 runs (119 atoms): 23 to 34 s each on one H200.", "searches for lower electronic states, and single points in r²SCAN, PBEsol and RPBE, in our DFT code, 7 runs (119 to 120 atoms): 27 to 85 s each on one H200.", "a search for paths on the learned potential PET-MAD-S 1.6, 4 runs (119 atoms): 226 to 708 s each on 4 vCPUs (AMD EPYC).", "r²SCAN relaxations and elastic bands in our DFT code, for a hop into a vacancy, 4 runs (119 atoms): 16 to 36 s each on one H100.", "searches for lower electronic states, and single points in r²SCAN, PBEsol and RPBE, in our DFT code, 8 runs (119 to 120 atoms): 27 to 75 s each on one H100.", "r²SCAN relaxations in our DFT code, of a guest on the host's site, 4 runs (120 atoms): 122 to 270 s each on 8 vCPUs (AMD EPYC, Intel Xeon).", "r²SCAN relaxation of an element's crystal in our DFT code, 2 runs (1 atoms): 11 to 19 s each on 8 vCPUs (AMD EPYC).", "PBEsol relaxation of an element's crystal in our DFT code, 2 runs (1 atoms): 8 to 16 s each on 8 vCPUs (AMD EPYC).", "RPBE relaxation of an element's crystal in our DFT code, 2 runs (1 atoms): 9 to 20 s each on 8 vCPUs (AMD EPYC)."]}